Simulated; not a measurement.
{"formula": "In4GeSe4", "space_group": "Pa-3", "property": "orbital make-up of the electronic states", "method": {"name": "r²SCAN+rVV10, with Löwdin's projections of the states", "program": "our DFT code", "known_error": "In our tests on 61 crystals, our DFT code and VASP agreed within 0.05 eV on a centre and 1 point on a share nine times in ten, but another choice of orbitals often changes a share by 10 to 60% of itself, and typically moves a centre by 0.1 eV, or by 0.3 for an early metal's d and 0.7 for a metal's p."}, "notes": ["Our DFT code projects the states on free atoms' orbitals, made orthogonal by Löwdin's method, and our own script averages over energy, so counts and shares are approximate.", "A shell's centre is the mean energy of the middle 80% of its filled states, over all its element's atoms, and its marks are the means around their 10% and 90% points. Its count includes its share of the bonds, so a formally empty shell has one too.", "Energies are from the valence-band top, and states are counted down to −17 eV. A shell may have gaps between its marks, so its centre is a mean and needn't be a level. Weight in a distant band can pull a mark far out, and the centre too.", "The shares of the highest filled and the lowest empty state are means over any states that are degenerate with them. Those within 0.3 eV can differ, since a flatter band nearby can outweigh that state.", "The rest of the states lies in shells that aren't named, such as most elements' outer s, or in no orbital, as between the atoms.", "These states are calculated without spin–orbit coupling, which would split In 5p and Se 4p.", "The remaining notes are on the crystal's structure and ground state.", "The gap in r²SCAN+rVV10 is typically 20 to 30% too narrow, by our tests."], "caution": "Some of these results are doubtful; see the notes after them.", "structure": {"cell": {"a": 12.564}, "sites": [["In", "8c", 0.2207, 0.2207, 0.2207], ["In", "24d", 0.0403, 0.5604, 0.7216], ["Ge", "8c", 0.0997, 0.0997, 0.0997], ["Se", "8c", 0.4252, 0.4252, 0.4252], ["Se", "24d", 0.073, 0.7389, 0.1692]], "relaxed_in": "r²SCAN+rVV10", "starting_structure": "a calculated one from the Materials Project"}, "values": {"filled_shells": {"In 5s": {"electrons_per_atom": 1.1, "centre_eV": -5.17, "lower_mark_eV": -10.5, "upper_mark_eV": -2.1}, "In 5p": {"electrons_per_atom": 1.6, "centre_eV": null, "lower_mark_eV": null, "upper_mark_eV": -1.0}, "Ge 4s": {"electrons_per_atom": 1.3, "centre_eV": -7.99, "lower_mark_eV": -9.0, "upper_mark_eV": -4.1}, "Ge 4p": {"electrons_per_atom": 3.0, "centre_eV": -1.92, "lower_mark_eV": -5.2, "upper_mark_eV": -0.6}, "Se 4p": {"electrons_per_atom": 4.5, "centre_eV": -2.26, "lower_mark_eV": -5.1, "upper_mark_eV": -0.6}}, "shares_within_0.3_eV_of_the_valence_band_top_percent": {"Se 4p": 79, "In 5p": 8, "Ge 4p": 7, "In 5s": 2, "the rest": 4}, "shares_within_0.3_eV_of_the_conduction_band_bottom_percent": {"In 5s": 44, "Se 4p": 28, "Ge 4s": 14, "In 5p": 4, "Ge 4p": 1, "the rest": 10}, "shares_of_the_highest_filled_state_percent": {"Se 4p": 75, "Ge 4p": 11, "In 5p": 8, "In 5s": 2, "the rest": 3}, "shares_of_the_lowest_empty_state_percent": {"In 5s": 49, "Se 4p": 24, "Ge 4s": 14, "In 5p": 1, "the rest": 11}}, "ground_state": {"method": "r²SCAN+rVV10", "program": "our DFT code", "energy_above_hull_meV_per_atom": 6, "magnetic_order": "none"}, "notes_on_the_results": {"notes": ["Part of In 5p lies far down, among the s bands, which pull its lower mark down to −12.5 eV, and can pull its centre too, which comes out at −4.32 eV, so neither is given as a value.", "At the conduction-band bottom the band is so light that few k-points lie near it, so the shares within 0.3 eV of it may be off by 10 points."]}, "run_times": {"this_property": ["Our DFT code, r²SCAN+rVV10 single point with density of states (72 atoms, 3×3×3 k-mesh, 5×5×5 k-mesh for the density of states): 4.6 min on 16 vCPUs (AMD EPYC)."]}}